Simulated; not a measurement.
{"formula": "KNpF5", "space_group": "C2/c", "property": "effective masses", "method": {"name": "r²SCAN without spin–orbit coupling or phonons, as the bare bands' conductivity masses, averaged over each edge's carriers at 300 K", "program": "The DFT code and BoltzTraP2 26.3.1"}, "notes": ["A carrier's mass is the harmonic mean over directions.", "The distance to the next band is the least at one k-point, among the states within 0.1 eV of the edge.", "The moments are held in their order, which a real crystal may have lost at 300 K. Another order, even of nearly the same energy, can halve or double a heavy mass.", "Values are capped at 50 mₑ. A heavier mass is only rough, and the interpolation's noise can make it far too light.", "In reality an actinide's 5f bands are much changed by spin–orbit coupling and by correlation, which are left out, so the figures for any edge that is made of them are only a rough guide.", "Coordinates of k are in the reciprocal axes of the conventional cell.", "The remaining notes are on the crystal's structure and ground state.", "A partly filled 5f shell has several states in r²SCAN, and a calculation can end in one that is up to 0.1 eV per atom above the lowest, with another gap and another ranking of the magnetic orders.", "The ground state's moments on neptunium are the spins alone, without the orbital moments that spin–orbit coupling brings. The real moments on neptunium, and their order, may be quite different, or they may vanish.", "r²SCAN puts the filled 5f levels of neptunium too high and the empty ones too low, so the real gap may be much wider than r²SCAN's, as it was by 1.5 to 2 eV in our tests of three dioxides.", "With spin–orbit coupling a gap in r²SCAN is usually too narrow, so it needn't be nearer the real one than the gap without.", "r²SCAN can choose the wrong magnetic order, or give one to a crystal that really has none."], "caution": "Some of these results are doubtful; see the notes after them.", "structure": {"cell": {"a": 10.396, "b": 7.45, "c": 8.936, "beta": 115.46}, "sites": [["K", "4e", 0, 0.4711, 0.25], ["Np", "4a", 0, 0, 0], ["F", "4e", 0, 0.0601, 0.25], ["F", "8f", 0.0082, 0.2845, 0.9741], ["F", "8f", 0.2247, 0.0131, 0.6139]], "relaxed_in": "r²SCAN", "starting_structure": "a calculated one from the Alexandria database"}, "values": {"electron_mass_mₑ": "over 50", "electron_masses_by_direction_mₑ": {"at 7° from c": "over 50", "along b": "over 50", "at 7° from the normal to the bc plane": "over 50"}, "electron_density_of_states_mass_mₑ": 41, "effective_density_of_conduction_states_at_300_K_per_cm3": 6.5e+21, "conduction_bottom_at": "zone-boundary point k = (1, 0, 0)", "distance_to_the_next_conduction_band_of_its_spin_eV": 0.06, "hole_mass_mₑ": "over 50", "hole_masses_by_direction_mₑ": {"along a": "over 50", "along b": "over 50", "normal to the ab plane": "over 50"}, "hole_density_of_states_mass_mₑ": 38, "effective_density_of_valence_states_at_300_K_per_cm3": 5.8e+21, "valence_top_at": "zone-boundary point k = (1, 0, 0)", "distance_to_the_next_valence_band_of_its_spin_eV": 0.19}, "ground_state": {"method": "r²SCAN", "program": "dft", "energy_above_hull_meV_per_atom": 110, "magnetic_order": "antiferromagnetic", "kind_of_order_is_decided_in_this_method": false}, "notes_on_the_results": {"notes": ["Electrons, whose edge lies at the zone-boundary point k = (1, 0, 0): 4700 mₑ at 7° from c, 18000 along b and 23000 at 7° from the normal to the bc plane, with a harmonic mean of 9700. Their density-of-states mass, with all bands and valleys, is 40.6 mₑ. At the edge's own wavevector, the next band of its spin lies 0.06 eV higher. Among the states within 0.1 eV of the edge, that vertical distance is no smaller.", "Holes, whose edge lies at the zone-boundary point k = (1, 0, 0): 8400 mₑ along a, 10000 along b and over 100000 normal to the ab plane, with a harmonic mean of 14000. Their density-of-states mass, with all bands and valleys, is 37.5 mₑ. At the edge's own wavevector, the next band of its spin lies 0.20 eV lower. Among the states within 0.1 eV of the edge, that vertical distance falls to about 0.19 eV.", "The gap of these bands, 1.93 eV, is well under HSE06's, 4.10, so their edges may be other states than the real ones, or have other shapes.", "The remaining notes are on the crystal's structure and ground state.", "The magnetic order is undecided, since the lowest states are too close to rank with confidence.", "The gap depends on the order: in r²SCAN and on the same k-points, another state, with a net moment of 3.0 μB per formula unit, has a gap that is 0.12 eV narrower."], "on_the_method": {"known_error": "We have no test on magnets or on bands as narrow as its electrons' and holes', whose masses depend strongly on the functional, and whose real carriers often hop as small polarons."}}, "run_times": {"this_property": ["r²SCAN single point with band energies, 4 runs (14 atoms, 144 k-points, spin-polarised): from 74 s (bands at 320 k-points) to 4.2 min (bands at 95 k-points) on 16 vCPUs, summing to 8.5 min.", "BoltzTraP2, band interpolation and Boltzmann transport (14 atoms, 16 bands, 95 irreducible k-points): 5 s on 4 vCPUs (AMD EPYC).", "Together these used 2.3 vCPU-hours."]}}